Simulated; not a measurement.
{"formula": "SnO2", "space_group": "P4_2/mnm", "property": "the elastic constants, and the bulk, shear and Young's moduli", "method": {"name": "small strains, starting from the crystal as relaxed in AM05", "program": "VASP 6.6.1", "run_in": "AM05", "as_run": ["VASP strained the relaxed crystal, in AM05."], "in_general": "The cell is strained slightly along each independent direction, its atoms are relaxed, and the elastic constants are read from the stresses, in the ground state's own method and magnetic order. The moduli are Hill's means for a dense polycrystal at 0 K. They say how a perfect crystal gives at first, and nothing of when it yields or breaks. Our DFT code, VASP or ABINIT gives the forces and stresses, and our own scripts fit the constants to them. Outside our DFT code they also relax the atoms, and they correct VASP's stress for its cutoff."}, "notes": ["VASP strained the relaxed crystal, in AM05."], "structure": {"cell": {"a": 4.776, "c": 3.207}, "sites": [["Sn", "2a", 0, 0, 0], ["O", "4f", 0.3064, 0.3064, 0]], "relaxed_in": "AM05", "starting_structure": "a measured one from the Crystallography Open Database"}, "values": {"bulk_modulus_in_GPa": 187, "shear_modulus_in_GPa": 89, "Young's_modulus_in_GPa": 231}, "notes_on_the_results": {"notes": ["Elastic constants in GPa (atoms relaxed under strains of about 1%, x along a and y in the plane of a and b): C₁₁ = 227, C₁₂ = 155, C₁₃ = 140, C₃₃ = 403, C₄₄ = 90.0, C₆₆ = 189.", "A polycrystal, by Hill's mean: bulk modulus 187 GPa, shear modulus 89.3 GPa, Young's modulus 231 GPa, Poisson's ratio 0.29."]}, "run_times": {"this_calculation": ["The learned potential PET-OMat, finite-difference Hessian to precondition DFT's relaxation, 4 runs (6 atoms): 8 to 9 s each on 4 vCPUs (AMD EPYC), summing to 34 s.", "VASP, AM05 relaxation in a fixed cell for the elastic constants, 4 runs (6 atoms, 648 k-points): from 84 s (3 steps) to 2.8 min (4 steps) on 16 vCPUs, summing to 8.3 min.", "Together these used 2.3 vCPU-hours."]}}